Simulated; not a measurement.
{"material": "amorphous Sr₀.₆Hf₀.₄O₁.₄ on Si", "family": "amorphous insulators on silicon, germanium and other cubic channels", "design": {"channel": "Si", "host": "Sr", "guest": "Hf", "share": 0.4, "nitrogen": 0}, "what": "one cell of amorphous Sr₀.₆Hf₀.₄O₁.₄", "formula": "Hf17Sr25O59", "method": "Quenched from the melt with the learned potential PET-MAD, which also gave the vibrations, and relaxed with its cell in r²SCAN (our DFT code). The gap with vibrations is from one snapshot, so its difference from the gap at rest is noisy. A gap is at Γ. It passes over one filled level for every 20 anions, and up to as many empty ones that are spread over fewer than ten atoms. The optical permittivity is from r²SCAN in VASP.", "check_against_measurements": {"summary": "This method failed its check, against internal photoemission from one group on 12 channels and photoemission from seven groups on silicon. Between channels, a change in the insulator's conduction edge over the channel's valence edge was 0.68 eV off (root mean square), where 0.5 was allowed and predicting no change gives 0.70. A change of insulator was 0.69 eV off for electrons, against 0.64, and 0.87 for holes, against 0.92. Without silica, both were about twice as far off as predicting no change. Against internal photoemission, the conduction edges of insulators other than silica lay 0.5 eV too low on silicon, on average, and 0.5 eV too high on germanium. Barriers for holes were 0.7 eV too high on average, and Al₂O₃'s and HfO₂'s on silicon 0.9 to 2.3 eV too high. Nine of the alloy channels weren't compared, SiGe among them. The channel's gap, which the barrier for electrons subtracts, is unchecked, as are the density, the permittivity and the bonds.", "properties": {}}, "caveats": ["By our own rule, a cell is partly crystallised if its cations' strongest Bragg peak is over half a perfect crystal's. Glassy ones have 0.15 to 0.4 of it, and some lie between.", "The hybrid's gaps of these glasses can miss those of real films by about 2 eV either way. Silica's is 9.9 eV against a measured 8.9 (Afanas'ev and Stesmans, 2000)."], "quench_ps": 13.8, "partly_crystallised": false, "density_g_cm3": 6.067, "optical_permittivity_zz": 3.349, "gap_ev": {"r2scan": 3.665, "hse06": 4.636, "dielectric_dependent_pbe0": 5.795, "dielectric_dependent_pbe0_with_vibrations": 5.731}, "cations": {"Hf": {"anions_around": 5.529, "median_bond_angstrom": 2.061}, "Sr": {"anions_around": 5.88, "median_bond_angstrom": 2.53}}, "largest_force_left_ev_angstrom": 0.036, "structure_from_learned_potential": {"lattice_angstrom": [[11.993, 0.0, 0.0], [0.0, 11.993, 0.0], [0.0, 0.0, 11.993]], "sites_fractional": [["O", 0.6771, 0.4926, 0.4602], ["O", 0.5682, 0.3109, 0.3501], ["O", 0.5977, 0.6869, 0.8513], ["O", 0.646, 0.7735, 0.6174], ["Sr", 0.0078, 0.2943, 0.3215], ["O", 0.1928, 0.2926, 0.7414], ["O", 0.8997, 0.7337, 0.6198], ["O", 0.146, 0.5228, 0.7339], ["O", 0.9221, 0.2281, 0.5087], ["Hf", 0.4236, 0.2685, 0.2648], ["Hf", 0.6869, 0.8478, 0.1502], ["O", 0.9618, 0.8473, 0.8171], ["O", 0.6003, 0.6958, 0.1003], ["Hf", 0.5095, 0.4799, 0.4335], ["O", 0.4032, 0.6741, 0.7364], ["O", 0.1501, 0.7951, 0.6731], ["Hf", 0.7052, 0.6282, 0.9817], ["O", 0.0413, 0.0892, 0.3365], ["Sr", 0.7234, 0.579, 0.2659], ["O", 0.8157, 0.5963, 0.8445], ["Sr", 0.0236, 0.3637, 0.6443], ["Sr", 0.7851, 0.1448, 0.7021], ["Sr", 0.4881, 0.3009, 0.9848], ["Hf", 0.7846, 0.3582, 0.471], ["O", 0.4474, 0.8589, 0.4868], ["Hf", 0.4874, 0.5548, 0.8271], ["Sr", 0.018, 0.6453, 0.8424], ["Sr", 0.2532, 0.8837, 0.8194], ["O", 0.9387, 0.0229, 0.6516], ["O", 0.1054, 0.4271, 0.9476], ["Sr", 0.2997, 0.989, 0.4418], ["O", 0.4472, 0.9034, 0.7299], ["O", 0.4082, 0.4045, 0.7713], ["Sr", 0.4316, 0.5669, 0.1093], ["Hf", 0.5647, 0.1854, 0.4768], ["O", 0.8842, 0.4675, 0.5429], ["Hf", 0.2343, 0.4337, 0.844], ["Sr", 0.7104, 0.1659, 0.2185], ["Sr", 0.2511, 0.6335, 0.611], ["Sr", 0.9885, 0.5803, 0.1282], ["O", 0.6644, 0.7976, 0.3067], ["Hf", 0.1393, 0.0657, 0.2082], ["O", 0.1337, 0.3941, 0.459], ["O", 0.176, 0.0654, 0.8406], ["Sr", 0.4521, 0.7428, 0.3217], ["Sr", 0.9798, 0.6295, 0.4613], ["Hf", 0.21, 0.8038, 0.1239], ["Sr", 0.9363, 0.8744, 0.2999], ["O", 0.5614, 0.9357, 0.1081], ["O", 0.1048, 0.4534, 0.2331], ["O", 0.4129, 0.1798, 0.6885], ["O", 0.3157, 0.8537, 0.0097], ["O", 0.0871, 0.7312, 0.0284], ["O", 0.0739, 0.9183, 0.1559], ["O", 0.5222, 0.559, 0.2916], ["O", 0.4774, 0.3448, 0.5443], ["O", 0.608, 0.2237, 0.8092], ["O", 0.8084, 0.9621, 0.1696], ["O", 0.2689, 0.9395, 0.236], ["O", 0.4123, 0.1549, 0.4123], ["Sr", 0.7605, 0.8141, 0.7874], ["Hf", 0.2092, 0.4935, 0.353], ["O", 0.1682, 0.1096, 0.5455], ["O", 0.3538, 0.4092, 0.3729], ["Sr", 0.2869, 0.276, 0.5401], ["O", 0.6706, 0.0981, 0.3897], ["O", 0.7743, 0.7859, 0.0051], ["Sr", 0.1986, 0.3314, 0.1027], ["Sr", 0.046, 0.2178, 0.9012], ["O", 0.2931, 0.2797, 0.9357], ["O", 0.6615, 0.9827, 0.8231], ["Sr", 0.3964, 0.0361, 0.0987], ["O", 0.5929, 0.0671, 0.6008], ["O", 0.2857, 0.6811, 0.2024], ["O", 0.3452, 0.5405, 0.9232], ["O", 0.4569, 0.6207, 0.5156], ["O", 0.5189, 0.1901, 0.153], ["O", 0.0671, 0.1689, 0.1023], ["O", 0.9096, 0.6759, 0.2852], ["Hf", 0.5302, 0.0531, 0.7576], ["Sr", 0.5108, 0.8445, 0.9352], ["O", 0.8974, 0.2828, 0.7929], ["O", 0.4192, 0.0752, 0.8915], ["Sr", 0.9427, 0.9, 0.0084], ["O", 0.1763, 0.6308, 0.4292], ["Hf", 0.4859, 0.7704, 0.6226], ["O", 0.6142, 0.4695, 0.7346], ["Hf", 0.5375, 0.3269, 0.697], ["Hf", 0.0151, 0.0804, 0.5109], ["Sr", 0.6592, 0.9156, 0.4685], ["Hf", 0.2948, 0.1708, 0.8121], ["O", 0.387, 0.3777, 0.1462], ["O", 0.2736, 0.1758, 0.2236], ["O", 0.7975, 0.5267, 0.0746], ["O", 0.0154, 0.9103, 0.4825], ["Hf", 1.0, 0.8589, 0.6529], ["O", 0.817, 0.3382, 0.3122], ["O", 0.6797, 0.2779, 0.5794], ["Sr", 0.7673, 0.3994, 0.8792], ["Sr", 0.7426, 0.5922, 0.6364], ["O", 0.58, 0.493, 0.9629]]}, "structure_after_r2scan": {"lattice_angstrom": [[11.865, 0.065, -0.075], [0.065, 11.475, -0.007], [-0.075, -0.007, 12.402]], "sites_fractional": [["O", 0.6772, 0.5016, 0.4573], ["O", 0.57, 0.3137, 0.3517], ["O", 0.5848, 0.696, 0.8732], ["O", 0.6407, 0.7687, 0.627], ["Sr", 0.0239, 0.3144, 0.3486], ["O", 0.1909, 0.2861, 0.7447], ["O", 0.8946, 0.7308, 0.6293], ["O", 0.1421, 0.5259, 0.7408], ["O", 0.9158, 0.2284, 0.5094], ["Hf", 0.4204, 0.2689, 0.2675], ["Hf", 0.6894, 0.8492, 0.1494], ["O", 0.9697, 0.8433, 0.8196], ["O", 0.6157, 0.6828, 0.1175], ["Hf", 0.5083, 0.4875, 0.4306], ["O", 0.3936, 0.6762, 0.7312], ["O", 0.1525, 0.7979, 0.6541], ["Hf", 0.7026, 0.6208, 0.988], ["O", 0.0275, 0.0903, 0.33], ["Sr", 0.7271, 0.5672, 0.2652], ["O", 0.8049, 0.593, 0.8489], ["Sr", 0.0247, 0.3673, 0.6471], ["Sr", 0.7901, 0.148, 0.6927], ["Sr", 0.4883, 0.2892, 0.9873], ["Hf", 0.7855, 0.3592, 0.4669], ["O", 0.4632, 0.865, 0.4799], ["Hf", 0.48, 0.5627, 0.8306], ["Sr", 0.0091, 0.6274, 0.857], ["Sr", 0.2523, 0.8449, 0.8186], ["O", 0.9573, 0.0338, 0.6552], ["O", 0.1006, 0.428, 0.9469], ["Sr", 0.2993, 0.9843, 0.4369], ["O", 0.4423, 0.9085, 0.7258], ["O", 0.4012, 0.4047, 0.774], ["Sr", 0.4361, 0.5671, 0.1072], ["Hf", 0.5677, 0.1862, 0.478], ["O", 0.8895, 0.4694, 0.5338], ["Hf", 0.2319, 0.4323, 0.8477], ["Sr", 0.7146, 0.1728, 0.2282], ["Sr", 0.2457, 0.6153, 0.5989], ["Sr", 0.9841, 0.5715, 0.1298], ["O", 0.6893, 0.8102, 0.3053], ["Hf", 0.1329, 0.058, 0.211], ["O", 0.1466, 0.439, 0.4672], ["O", 0.1898, 0.0451, 0.8331], ["Sr", 0.4666, 0.7728, 0.3014], ["Sr", 0.9886, 0.6431, 0.4618], ["Hf", 0.2052, 0.7913, 0.1261], ["Sr", 0.918, 0.8754, 0.2975], ["O", 0.5429, 0.9187, 0.1267], ["O", 0.1118, 0.4564, 0.2379], ["O", 0.4137, 0.1799, 0.687], ["O", 0.313, 0.8429, 0.0172], ["O", 0.0851, 0.7233, 0.0281], ["O", 0.068, 0.9013, 0.1673], ["O", 0.5168, 0.5739, 0.295], ["O", 0.4753, 0.3502, 0.543], ["O", 0.6149, 0.2294, 0.8], ["O", 0.8031, 0.9775, 0.1565], ["O", 0.2694, 0.9309, 0.2341], ["O", 0.4138, 0.1544, 0.4134], ["Sr", 0.7609, 0.8032, 0.7942], ["Hf", 0.2232, 0.5297, 0.3356], ["O", 0.1625, 0.1159, 0.5212], ["O", 0.354, 0.4158, 0.366], ["Sr", 0.2852, 0.2839, 0.5366], ["O", 0.6837, 0.1005, 0.3988], ["O", 0.776, 0.7852, 0.0095], ["Sr", 0.193, 0.3291, 0.1003], ["Sr", 0.0507, 0.2018, 0.8884], ["O", 0.2882, 0.2717, 0.9362], ["O", 0.666, 0.9823, 0.8241], ["Sr", 0.3824, 0.0377, 0.0986], ["O", 0.6025, 0.0661, 0.6011], ["O", 0.2744, 0.6559, 0.207], ["O", 0.3393, 0.5476, 0.9248], ["O", 0.4484, 0.6204, 0.5205], ["O", 0.5169, 0.1837, 0.1615], ["O", 0.0787, 0.1406, 0.0829], ["O", 0.9116, 0.6662, 0.2849], ["Hf", 0.5368, 0.0549, 0.7506], ["Sr", 0.5115, 0.87, 0.9368], ["O", 0.9017, 0.2864, 0.7868], ["O", 0.4369, 0.0817, 0.8938], ["Sr", 0.9468, 0.9042, 0.0094], ["O", 0.1862, 0.6682, 0.4177], ["Hf", 0.4801, 0.7723, 0.6164], ["O", 0.6048, 0.4823, 0.7351], ["Hf", 0.5325, 0.3335, 0.694], ["Hf", 0.0066, 0.0765, 0.5032], ["Sr", 0.6798, 0.9081, 0.4794], ["Hf", 0.3008, 0.1623, 0.8107], ["O", 0.384, 0.375, 0.144], ["O", 0.2659, 0.1759, 0.2323], ["O", 0.7985, 0.5072, 0.0688], ["O", 0.9775, 0.9029, 0.4833], ["Hf", 0.999, 0.8589, 0.6603], ["O", 0.8245, 0.3478, 0.3137], ["O", 0.6797, 0.2871, 0.5787], ["Sr", 0.7598, 0.3886, 0.8765], ["Sr", 0.7455, 0.5847, 0.6332], ["O", 0.5767, 0.4857, 0.9618]]}, "run_times": ["r²SCAN and HSE06 on the channel's crystal in our DFT code (8 atoms): 26 s on 16 vCPUs (Intel Xeon).", "melt, quench and vibrations of the glass with PET-MAD, 6 runs (101 atoms): 1,459 to 1,551 s each on 4 vCPUs (AMD EPYC).", "r²SCAN relaxation of the glass in our DFT code, 6 runs (101 atoms): 190 to 636 s each on 16 vCPUs (AMD EPYC, Intel Xeon).", "levels of the glass in our DFT code, once with HSE06 and twice with dielectric-dependent PBE0, 6 runs (101 atoms): 449 to 887 s each on 16 vCPUs (AMD EPYC, Intel Xeon).", "melt and quench of the insulator on the channel with PET-MAD, 10 runs (212 atoms): 566 to 1,265 s each on 16 vCPUs (AMD EPYC, Intel Xeon).", "r²SCAN relaxation of the stack in our DFT code, 10 runs (212 atoms): 195 to 474 s each on 16 vCPUs (AMD EPYC, Intel Xeon)."]}